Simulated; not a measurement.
{"material": "ScCu on α-Ga₂O₃(0001)", "family": "contacts to zinc oxide and gallium oxide", "design": {"semiconductor": "alpha-Ga2O3", "face": "(0001)", "contact": "ScCu"}, "name": "ScCu on α-Ga₂O₃(0001)", "semiconductor": "alpha-Ga2O3", "semiconductor_face": "(0001)", "contact": "ScCu", "contact_structure": "relaxed from COD 1523972", "contact_space_group": "Pm-3m", "spin": "none, so any magnetic order is left out", "terminating_element": null, "segregated_element": null, "method": "Periodic cells of alternating semiconductor and contact, each with two interfaces and its own orientation of the contact, which takes the strain. The learned potential PET-MAD chose each cell's endings and arrangement. Our DFT code then relaxed all but the semiconductor's middle in r²SCAN (PAW, 480 eV). A barrier joins r²SCAN's Fermi level to the bulk's HSE06 band edges through the electrostatic potential in that middle, with spin–orbit coupling in the valence edge. It and the interface energy are means of the cell's two interfaces. The interface energy is against the bulk semiconductor and the strained contact, whose strain energy is the learned potential's, at the chemical potentials given, which are in the middle of any range that is left free, and against the pure element for any added atoms. That with no reservoir has each cell at the potentials that favour it least, of those that the two crystals allow. A relaxation has settled once its forces are under 0.12 eV/Å and the next step promises under 0.03 eV, or once they are under 0.35 eV/Å and two steps have gained under 0.03 eV.", "check_against_measurements": {"summary": "This method failed its comparison with measurements on such contacts. Against published electron barriers of 28 contacts on ZnO and β-Ga₂O₃, it was 0.57 eV off (root mean square), and 0.28 eV too low on average. The difference between two contacts was 0.75 eV off, which is worse than the 0.25 eV of predicting none, as it makes barriers vary with the metal far more than measured ones do. Compounds and interface energies are unchecked. That comparison came before the search was made to favour stoichiometric faces, and a rerun of most of its cases was still worse than predicting none. The calculated gaps of ZnO and β-Ga₂O₃ are only 2.50 and 4.19 eV, against a measured 3.35 (as quoted in Allen's thesis, University of Canterbury, 2008) and 4.88 (as quoted by Mock et al., Physical Review B 96, 245205, 2017), so hole barriers are probably too low. So these values are this method's, and aren't known to be a real contact's.", "properties": {}}, "notes": ["every interface is clean and at 0 K; the search lets the outer 3 to 4 Å of each crystal mix, which for a reactive metal can take up most or all of the contact, as that may be only 11 Å thick", "the search is short and can miss the lowest arrangement, and the barriers have no image lowering or band bending", "the k-mesh is shifted to leave out the zone's centre, so states at a band's very edge aren't sampled; a negative barrier means that the Fermi level lies in the band, and its size is rough", "VASP supplied the band edges' small steps from the k-mesh to the true extrema, and the spin–orbit shift", "in choosing the cells, any more or less O than a stoichiometric face has was priced at whichever end of the semiconductor's range of chemical potentials favours it least"], "caution": "Some of these results are doubtful; see the notes after them.", "electron_barrier_eV": -0.09, "hole_barrier_eV": 4.72, "hse06_band_gap_eV": 4.62, "interface_energy_J_per_m2": -5.7, "interface_energy_with_no_reservoir_J_per_m2": -2.85, "values_are": "means over the cells", "cells_without_a_result": 0, "barrier_standard_error_eV": 0.27, "barrier_standard_error_is": "from the 0.27 eV by which such a contact's cells usually scatter", "chemical_potentials_against_the_elements_eV": {"Ga": -2.59, "O": -1.72, "Sc": -0.29, "Cu": -0.29}, "cells": [{"contact_face": "(111)", "contact_strains_percent": [-5.7, -5.7], "area_angstrom2": 64.5, "formula": "Cu24Ga59O101Sc29", "electron_barrier_eV": -0.09, "hole_barrier_eV": 4.72, "interface_energy_J_per_m2": -5.7, "rough_electron_barriers_at_the_semiconductors_upper_and_lower_faces_from_the_field_in_its_middle_eV": [-0.35, 0.16], "k_mesh": [4, 4, 1], "largest_force_eV_per_angstrom": 0.117, "relaxation_settled": true, "thickest_mixed_layer_angstrom": 2.0, "contact_atoms": 53, "contact_atoms_over_3.6_angstrom_from_the_semiconductors": 23, "structure_from_the_learned_potential": {"lattice_angstrom": [[0.0, 8.633, 0.0], [-7.476, -4.317, 0.0], [-2.727, -2.662, 39.869]], "species": ["Cu", "Cu", "Cu", "Cu", "Cu", "Sc", "Cu", "Cu", "Cu", "Sc", "Sc", "O", "O", "Sc", "Sc", "O", "O", "Sc", "Sc", "Sc", "O", "O", "O", "Sc", "O", "O", "Ga", "Ga", "Ga", "Ga", "Ga", "O", "O", "O", "O", "O", "O", "O", "O", "O", "Ga", "Ga", "Ga", "Ga", "Ga", "Ga", "O", "O", "O", "O", "O", "O", "O", "O", "O", "Ga", "Ga", "Ga", "Ga", "Ga", "Ga", "O", "O", "O", "O", "O", "O", "O", "O", "O", "Ga", "Ga", "Ga", "Ga", "Ga", "Ga", "O", "O", "O", "O", "O", "O", "O", "O", "O", "Ga", "Ga", "Ga", "Ga", "Ga", "Ga", "O", "O", "O", "O", "O", "O", "O", "O", "O", "Ga", "Ga", "Ga", "Ga", "Ga", "Ga", "O", "O", "O", "O", "O", "O", "O", "O", "O", "Ga", "Ga", "Ga", "Ga", "Ga", "Ga", "O", "O", "O", "O", "O", "O", "O", "O", "O", "Ga", "Ga", "Ga", "Ga", "Ga", "Ga", "O", "O", "O", "O", "O", "O", "O", "O", "O", "Ga", "Ga", "Ga", "Ga", "Ga", "Ga", "O", "O", "O", "O", "O", "O", "O", "O", "O", "Ga", "Ga", "Ga", "Ga", "Ga", "Ga", "O", "O", "O", "O", "O", "O", "Sc", "Sc", "Sc", "O", "Sc", "O", "O", "O", "O", "Sc", "Sc", "Cu", "Sc", "Cu", "Cu", "Sc", "Cu", "Cu", "Cu", "Cu", "Cu", "Sc", "Sc", "Sc", "Sc", "Cu", "Cu", "Cu", "Cu", "Sc", "Sc", "Sc", "Sc", "Cu", "Cu", "Cu", "Cu", "Sc", "Sc", "Sc", "Sc"], "cartesian_positions_angstrom": [[-0.734, 4.742, -17.106], [-0.524, 0.505, -16.172], [-4.45, -2.019, -16.588], [-4.485, 2.64, -15.88], [-7.119, 2.389, -15.956], [-6.875, -1.396, -15.647], [-4.133, 0.216, -15.561], [-2.269, 1.691, -14.939], [-2.13, -0.844, -14.947], [-2.436, 4.878, -14.891], [-5.81, 4.53, -14.421], [-6.373, -1.832, -13.694], [-4.033, 4.893, -13.38], [-4.305, -1.513, -13.262], [-4.121, 1.994, -13.068], [-1.305, 5.015, -13.092], [-7.056, 4.088, -13.017], [-6.946, -0.016, -12.551], [-0.662, 1.488, -12.673], [-1.111, 7.165, -12.599], [-4.959, 0.299, -12.549], [-2.595, 2.562, -11.851], [-2.984, 6.719, -11.702], [-2.937, 4.645, -11.618], [-1.56, 0.2, -11.438], [0.064, 2.846, -11.308], [-7.388, 1.492, -10.256], [-2.44, 1.413, -10.292], [-5.023, 3.119, -9.961], [-2.672, -1.522, -9.834], [-7.297, -1.538, -9.471], [-3.183, 5.355, -9.546], [-3.375, 0.08, -9.289], [-0.882, 7.08, -9.138], [-3.186, 2.679, -9.003], [-5.567, -1.533, -8.984], [-0.977, 1.411, -8.983], [-5.971, 1.495, -8.955], [-0.664, 4.374, -8.95], [-5.87, 4.446, -8.93], [-4.946, 0.034, -8.144], [-0.06, 8.534, -8.139], [-2.472, 4.294, -8.153], [-5.096, 5.72, -7.657], [-7.438, 1.37, -7.463], [-2.468, 1.505, -7.459], [-4.169, -1.369, -6.866], [-4.011, 4.326, -6.849], [-1.562, -0.023, -6.819], [-4.221, 1.306, -6.782], [-1.74, 5.633, -6.817], [-6.776, -3.002, -6.744], [-6.453, -0.04, -6.714], [-1.7, 3.041, -6.729], [-6.762, 2.978, -6.728], [0.024, 2.86, -5.849], [-2.518, -1.459, -5.918], [-4.986, 2.905, -5.916], [-4.983, 0.004, -5.285], [-7.48, -4.324, -5.291], [-2.488, 4.322, -5.302], [-3.247, -0.125, -4.531], [-0.77, 1.558, -4.507], [-3.468, 2.871, -4.544], [-5.729, 4.194, -4.529], [-3.256, 5.879, -4.526], [-5.947, -1.447, -4.503], [-0.749, 4.196, -4.512], [-5.742, 1.579, -4.518], [-0.994, 7.184, -4.526], [-2.492, 1.439, -3.657], [-4.984, -2.878, -3.657], [0.0, 5.755, -3.657], [0.0, 2.878, -3.064], [-2.492, -1.439, -3.064], [-4.984, 2.878, -3.064], [-6.72, 0.128, -2.24], [-1.736, 2.75, -2.24], [-6.498, -2.878, -2.24], [-1.736, 0.128, -2.24], [-4.228, -1.567, -2.24], [-1.513, 5.755, -2.24], [-4.228, 4.445, -2.24], [-6.72, 2.75, -2.24], [-4.005, 1.439, -2.24], [-4.984, 0.0, -1.417], [-7.476, -4.316, -1.417], [-2.492, 4.316, -1.417], [-2.492, 1.439, -0.823], [-4.984, 5.755, -0.823], [-7.476, 1.439, -0.823], [-0.757, 1.311, 0.0], [-5.741, -1.311, 0.0], [-0.979, 4.316, 0.0], [-3.249, 5.627, 0.0], [-0.757, 7.322, 0.0], [-3.471, 0.0, 0.0], [-5.741, 1.311, 0.0], [-3.249, 3.006, 0.0], [-5.963, 4.316, 0.0], [0.0, 2.878, 0.823], [-2.492, -1.439, 0.823], [-4.984, 2.878, 0.823], [-4.984, 0.0, 1.417], [-7.476, -4.316, 1.417], [-2.492, 4.316, 1.417], [-4.228, 1.567, 2.24], [-6.72, -0.128, 2.24], [-4.005, -1.439, 2.24], [-6.72, -2.75, 2.24], [-1.736, -0.128, 2.24], [-6.498, 2.878, 2.24], [-1.736, 5.884, 2.24], [-4.228, 4.188, 2.24], [-1.513, 2.878, 2.24], [-2.492, 1.439, 3.064], [-4.984, -2.878, 3.064], [0.0, 5.755, 3.064], [0.0, 2.878, 3.657], [-2.492, -1.439, 3.657], [-4.984, 2.878, 3.657], [-5.743, -1.555, 4.562], [-3.254, 0.118, 4.558], [-5.946, 1.44, 4.547], [-0.769, 7.054, 4.504], [-5.725, 4.449, 4.519], [-0.977, 1.447, 4.52], [-3.264, 2.746, 4.542], [-0.739, 4.43, 4.533], [-3.471, 5.776, 4.541], [-4.984, 0.004, 5.338], [-7.474, -4.326, 5.252], [-2.491, 4.321, 5.274], [-2.507, 1.443, 5.891], [-4.968, -2.856, 5.898], [0.009, 5.732, 5.88], [-6.764, 3.0, 6.697], [-1.725, 5.59, 6.742], [-1.529, 0.038, 6.757], [-1.746, 2.998, 6.767], [-6.688, -2.988, 6.773], [-4.002, 4.333, 6.792], [-4.209, 1.324, 6.871], [-6.469, 0.013, 6.855], [-4.199, -1.312, 6.902], [-2.405, 7.171, 7.509], [-5.058, 2.909, 7.467], [-0.016, 2.866, 7.482], [-2.474, 4.295, 8.107], [-0.045, 0.031, 8.101], [-4.919, 0.035, 8.246], [-0.976, 7.204, 8.896], [-5.778, 4.144, 8.877], [-0.777, 4.265, 9.029], [-0.703, 1.594, 9.035], [-5.756, 1.629, 9.114], [-3.342, 2.937, 9.137], [-3.188, 5.85, 9.084], [-3.185, -0.046, 9.291], [-5.867, -1.45, 9.204], [-4.945, 5.633, 9.651], [-0.051, 5.817, 9.878], [-2.421, 1.554, 10.054], [-4.821, 2.856, 10.334], [0.001, 3.065, 10.296], [-2.606, 7.128, 10.411], [-6.79, 0.232, 11.24], [-4.819, 4.516, 11.147], [-4.0, 1.545, 11.374], [-1.074, 6.636, 11.325], [-1.271, 2.326, 11.42], [-4.077, -1.642, 11.578], [-5.04, -0.006, 12.193], [-4.914, 5.325, 12.988], [-0.441, 7.251, 13.143], [-6.292, -1.821, 13.424], [-0.839, 2.206, 13.398], [-1.457, 0.342, 13.463], [-6.038, 3.644, 13.351], [-4.623, 0.405, 14.204], [-7.177, 1.434, 14.294], [-5.372, 2.327, 14.722], [-2.718, 0.101, 15.003], [-3.32, 5.908, 15.005], [-5.699, -1.058, 15.311], [-2.698, 3.5, 15.229], [-4.681, 4.444, 16.422], [-0.892, 5.802, 15.89], [-0.958, 2.221, 16.418], [-3.562, 1.894, 16.956], [0.246, 8.606, 16.181], [0.256, 4.158, 17.504], [-3.428, 6.603, 17.272], [-1.821, 0.038, 17.981], [-6.173, -2.623, 18.065], [-2.471, 3.995, 18.019], [-6.021, 2.464, 17.927], [-0.951, 2.164, 19.551], [-4.741, -0.031, 18.014], [-1.097, 6.149, 18.819], [-4.719, 4.291, 19.626], [-3.464, 6.735, 19.996], [0.162, 8.21, 20.489], [-3.745, 1.732, 20.152], [0.581, 4.479, 20.057], [-2.23, 0.022, 21.597], [-6.045, -2.353, 20.723], [-2.33, 4.138, 20.651], [-5.938, 2.068, 22.104], [-4.601, 4.508, 22.318], [-1.135, 6.025, 22.29], [-4.901, -0.362, 22.481], [-0.83, 2.423, 22.217]]}, "structure_relaxed_in_r2scan": {"lattice_angstrom": [[0.0, 8.633, 0.0], [-7.476, -4.317, 0.0], [-2.711, -2.562, 39.839]], "species": ["Cu", "Cu", "Cu", "Cu", "Cu", "Sc", "Cu", "Cu", "Cu", "Sc", "Sc", "O", "O", "Sc", "Sc", "O", "O", "Sc", "Sc", "Sc", "O", "O", "O", "Sc", "O", "O", "Ga", "Ga", "Ga", "Ga", "Ga", "O", "O", "O", "O", "O", "O", "O", "O", "O", "Ga", "Ga", "Ga", "Ga", "Ga", "Ga", "O", "O", "O", "O", "O", "O", "O", "O", "O", "Ga", "Ga", "Ga", "Ga", "Ga", "Ga", "O", "O", "O", "O", "O", "O", "O", "O", "O", "Ga", "Ga", "Ga", "Ga", "Ga", "Ga", "O", "O", "O", "O", "O", "O", "O", "O", "O", "Ga", "Ga", "Ga", "Ga", "Ga", "Ga", "O", "O", "O", "O", "O", "O", "O", "O", "O", "Ga", "Ga", "Ga", "Ga", "Ga", "Ga", "O", "O", "O", "O", "O", "O", "O", "O", "O", "Ga", "Ga", "Ga", "Ga", "Ga", "Ga", "O", "O", "O", "O", "O", "O", "O", "O", "O", "Ga", "Ga", "Ga", "Ga", "Ga", "Ga", "O", "O", "O", "O", "O", "O", "O", "O", "O", "Ga", "Ga", "Ga", "Ga", "Ga", "Ga", "O", "O", "O", "O", "O", "O", "O", "O", "O", "Ga", "Ga", "Ga", "Ga", "Ga", "Ga", "O", "O", "O", "O", "O", "O", "Sc", "Sc", "Sc", "O", "Sc", "O", "O", "O", "O", "Sc", "Sc", "Cu", "Sc", "Cu", "Cu", "Sc", "Cu", "Cu", "Cu", "Cu", "Cu", "Sc", "Sc", "Sc", "Sc", "Cu", "Cu", "Cu", "Cu", "Sc", "Sc", "Sc", "Sc", "Cu", "Cu", "Cu", "Cu", "Sc", "Sc", "Sc", "Sc"], "cartesian_positions_angstrom": [[-0.757, 4.575, -17.093], [-0.486, 0.364, -16.342], [-4.505, -2.166, -16.65], [-4.514, 2.436, -15.908], [-7.174, 2.251, -15.942], [-6.914, -1.595, -15.638], [-3.889, 0.054, -15.892], [-2.061, 1.683, -15.028], [-2.007, -0.799, -14.812], [-2.387, 4.897, -15.01], [-5.832, 4.298, -14.393], [-6.41, -1.922, -13.671], [-4.031, 4.887, -13.5], [-4.289, -1.608, -13.4], [-3.938, 1.579, -13.372], [-1.324, 4.962, -13.096], [-7.094, 4.016, -12.94], [-6.939, -0.13, -12.689], [-0.673, 1.372, -12.641], [-1.15, 7.07, -12.547], [-4.959, 0.134, -12.551], [-2.697, 2.383, -11.907], [-2.976, 6.492, -11.551], [-2.942, 4.468, -11.921], [-1.588, 0.072, -11.273], [-0.072, 2.875, -11.307], [-7.319, 1.543, -10.265], [-2.483, 1.405, -10.295], [-4.996, 3.263, -9.996], [-2.636, -1.497, -9.804], [-7.381, -1.462, -9.495], [-3.411, 5.662, -8.982], [-3.358, 0.112, -9.179], [-0.854, 7.073, -9.033], [-3.182, 2.749, -9.007], [-5.68, -1.447, -8.936], [-1.0, 1.451, -8.946], [-5.977, 1.518, -8.913], [-0.752, 4.448, -8.969], [-5.881, 4.476, -8.889], [-4.98, 0.078, -8.129], [-0.056, 8.593, -8.116], [-2.484, 4.326, -8.091], [-4.996, 5.765, -7.762], [-7.47, 1.433, -7.497], [-2.482, 1.517, -7.496], [-4.219, -1.298, -6.76], [-4.003, 4.328, -6.735], [-1.563, 0.012, -6.77], [-4.218, 1.338, -6.751], [-1.717, 5.637, -6.694], [-6.733, -2.988, -6.711], [-6.496, 0.02, -6.677], [-1.707, 3.037, -6.698], [-6.766, 3.006, -6.683], [0.035, 2.871, -5.873], [-2.52, -1.437, -5.91], [-4.993, 2.918, -5.917], [-4.983, -0.001, -5.307], [-7.469, -4.304, -5.301], [-2.496, 4.328, -5.287], [-3.253, -0.12, -4.49], [-0.761, 1.564, -4.474], [-3.468, 2.878, -4.486], [-5.737, 4.19, -4.475], [-3.251, 5.892, -4.474], [-5.958, -1.433, -4.464], [-0.758, 4.187, -4.464], [-5.734, 1.575, -4.485], [-0.987, 7.208, -4.479], [-2.492, 1.439, -3.657], [-4.984, -2.878, -3.657], [0.0, 5.755, -3.657], [0.0, 2.878, -3.064], [-2.492, -1.439, -3.064], [-4.984, 2.878, -3.064], [-6.72, 0.128, -2.24], [-1.736, 2.75, -2.24], [-6.498, -2.878, -2.24], [-1.736, 0.128, -2.24], [-4.228, -1.567, -2.24], [-1.513, 5.755, -2.24], [-4.228, 4.445, -2.24], [-6.72, 2.75, -2.24], [-4.005, 1.439, -2.24], [-4.984, 0.0, -1.417], [-7.476, -4.316, -1.417], [-2.492, 4.316, -1.417], [-2.492, 1.439, -0.823], [-4.984, 5.755, -0.823], [-7.476, 1.439, -0.823], [-0.757, 1.311, 0.0], [-5.741, -1.311, 0.0], [-0.979, 4.316, 0.0], [-3.249, 5.627, 0.0], [-0.757, 7.322, 0.0], [-3.471, 0.0, 0.0], [-5.741, 1.311, 0.0], [-3.249, 3.006, 0.0], [-5.963, 4.316, 0.0], [0.0, 2.878, 0.823], [-2.492, -1.439, 0.823], [-4.984, 2.878, 0.823], [-4.984, 0.0, 1.417], [-7.476, -4.316, 1.417], [-2.492, 4.316, 1.417], [-4.228, 1.567, 2.24], [-6.72, -0.128, 2.24], [-4.005, -1.439, 2.24], [-6.72, -2.75, 2.24], [-1.736, -0.128, 2.24], [-6.498, 2.878, 2.24], [-1.736, 5.884, 2.24], [-4.228, 4.188, 2.24], [-1.513, 2.878, 2.24], [-2.492, 1.439, 3.064], [-4.984, -2.878, 3.064], [0.0, 5.755, 3.064], [0.0, 2.878, 3.657], [-2.492, -1.439, 3.657], [-4.984, 2.878, 3.657], [-5.735, -1.556, 4.504], [-3.256, 0.128, 4.504], [-5.954, 1.432, 4.495], [-0.76, 7.063, 4.468], [-5.729, 4.453, 4.476], [-0.982, 1.444, 4.476], [-3.253, 2.751, 4.499], [-0.748, 4.441, 4.49], [-3.473, 5.763, 4.496], [-4.983, 0.003, 5.343], [-7.473, -4.318, 5.28], [-2.488, 4.323, 5.302], [-2.504, 1.45, 5.906], [-4.967, -2.863, 5.908], [0.006, 5.747, 5.899], [-6.726, 3.009, 6.663], [-1.738, 5.61, 6.71], [-1.518, 0.027, 6.706], [-1.734, 3.013, 6.737], [-6.712, -2.986, 6.699], [-3.996, 4.318, 6.751], [-4.221, 1.325, 6.8], [-6.484, 0.008, 6.786], [-4.203, -1.303, 6.807], [-2.426, 7.192, 7.534], [-5.042, 2.907, 7.535], [0.002, 2.864, 7.514], [-2.49, 4.294, 8.134], [-0.027, 0.039, 8.12], [-4.936, 0.028, 8.232], [-0.951, 7.2, 8.851], [-5.771, 4.204, 8.863], [-0.791, 4.271, 9.011], [-0.742, 1.596, 8.973], [-5.752, 1.628, 9.047], [-3.379, 2.898, 9.093], [-3.208, 5.858, 9.03], [-3.182, -0.094, 9.147], [-5.933, -1.462, 9.077], [-4.945, 5.678, 9.758], [-0.042, 5.827, 9.882], [-2.438, 1.509, 10.054], [-4.834, 2.798, 10.384], [-0.02, 3.055, 10.29], [-2.62, 7.141, 10.384], [-6.791, 0.225, 11.2], [-4.718, 4.449, 11.151], [-4.001, 1.408, 11.307], [-1.112, 6.621, 11.296], [-1.286, 2.312, 11.393], [-4.222, -1.689, 11.371], [-5.105, -0.087, 12.23], [-4.948, 5.274, 12.978], [-0.458, 7.267, 13.109], [-6.262, -1.783, 13.407], [-0.857, 2.25, 13.41], [-1.46, 0.364, 13.445], [-6.052, 3.63, 13.294], [-4.623, 0.391, 14.187], [-7.206, 1.48, 14.28], [-5.369, 2.316, 14.679], [-2.719, 0.108, 14.962], [-3.316, 5.839, 14.938], [-5.632, -1.11, 15.331], [-2.725, 3.453, 15.203], [-4.71, 4.417, 16.405], [-0.899, 5.794, 15.865], [-0.946, 2.24, 16.404], [-3.57, 1.875, 16.944], [0.244, 8.632, 16.179], [0.283, 4.146, 17.453], [-3.428, 6.576, 17.21], [-1.811, 0.018, 17.975], [-6.157, -2.631, 18.085], [-2.476, 4.006, 18.027], [-6.012, 2.459, 17.921], [-0.98, 2.173, 19.484], [-4.729, -0.073, 17.991], [-1.088, 6.166, 18.753], [-4.725, 4.262, 19.633], [-3.459, 6.682, 19.94], [0.134, 8.248, 20.443], [-3.716, 1.701, 20.133], [0.524, 4.434, 19.99], [-2.274, -0.093, 21.611], [-6.069, -2.36, 20.763], [-2.343, 4.129, 20.644], [-5.896, 2.103, 21.898], [-4.637, 4.496, 22.311], [-1.067, 5.994, 22.194], [-4.949, -0.354, 22.378], [-0.912, 2.369, 22.16]]}}], "notes_on_the_results": {"notes": ["in cell 1 one or more of the contact's atoms have at least four O neighbours, as in their oxide, which the mixed layer's thickness can miss; the barrier is that of this reacted interface", "in cell 1 the two interfaces together hold much more O than the semiconductor's formula gives, as the search could add and remove atoms; a real contact with less O to draw on could have another barrier", "at electron barriers under 0.27 eV the Fermi level is inside r²SCAN's own conduction band, whose electrons may hold the barrier up", "in its cell the two crystals have mixed, so the interface isn't abrupt: the barrier there is that of the mixed layer found, and not of the contact's own crystal and face, and the interface energy includes the heat of that reaction, as far as this thin cell and short search let it go", "the search could add or remove atoms at the chemical potentials given, as if from a reservoir, and the interface energy includes what that gained; had the two crystals been their only source, with pure elements left over, the same cells would give −2.85 J/m², or less if those elements reacted in turn"]}, "run_times": ["structure search with the learned potential PET-MAD (213 atoms): 1,045 s on 16 vCPUs (AMD EPYC).", "r²SCAN relaxation in our DFT code (213 atoms): 417 s on 16 vCPUs (AMD EPYC).", "r²SCAN single point in our DFT code (213 atoms): 1,526 s on 16 vCPUs (AMD EPYC)."]}